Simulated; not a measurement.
{"material": "amorphous Si₀.₉Ba₀.₁O₁.₉ on InAlAs₂", "family": "amorphous insulators on silicon, germanium and other cubic channels", "design": {"channel": "InAlAs2", "host": "Si", "guest": "Ba", "share": 0.1, "nitrogen": 0}, "what": "one cell of amorphous Si₀.₉Ba₀.₁O₁.₉", "formula": "Ba4O74Si35", "method": "Quenched from the melt with the learned potential PET-MAD, which also gave the vibrations, and relaxed with its cell in r²SCAN (our DFT code). The gap with vibrations is from one snapshot, so its difference from the gap at rest is noisy. A gap is at Γ. It passes over one filled level for every 20 anions, and up to as many empty ones that are spread over fewer than ten atoms. The optical permittivity is from r²SCAN in VASP.", "check_against_measurements": {"summary": "This method failed its check, against internal photoemission from one group on 12 channels and photoemission from seven groups on silicon. Between channels, a change in the insulator's conduction edge over the channel's valence edge was 0.68 eV off (root mean square), where 0.5 was allowed and predicting no change gives 0.70. A change of insulator was 0.69 eV off for electrons, against 0.64, and 0.87 for holes, against 0.92. Without silica, both were about twice as far off as predicting no change. Against internal photoemission, the conduction edges of insulators other than silica lay 0.5 eV too low on silicon, on average, and 0.5 eV too high on germanium. Barriers for holes were 0.7 eV too high on average, and Al₂O₃'s and HfO₂'s on silicon 0.9 to 2.3 eV too high. Nine of the alloy channels weren't compared, SiGe among them. The channel's gap, which the barrier for electrons subtracts, is unchecked, as are the density, the permittivity and the bonds.", "properties": {}}, "caveats": ["By our own rule, a cell is partly crystallised if its cations' strongest Bragg peak is over half a perfect crystal's. Glassy ones have 0.15 to 0.4 of it, and some lie between.", "The hybrid's gaps of these glasses can miss those of real films by about 2 eV either way. Silica's is 9.9 eV against a measured 8.9 (Afanas'ev and Stesmans, 2000)."], "quench_ps": 13.8, "partly_crystallised": false, "density_g_cm3": 2.698, "optical_permittivity_zz": 2.306, "gap_ev": {"r2scan": 4.913, "hse06": 5.926, "dielectric_dependent_pbe0": 8.468, "dielectric_dependent_pbe0_with_vibrations": 8.161}, "cations": {"Ba": {"anions_around": 5.75, "median_bond_angstrom": 2.932}, "Si": {"anions_around": 4.029, "median_bond_angstrom": 1.625}}, "largest_force_left_ev_angstrom": 0.044, "structure_from_learned_potential": {"lattice_angstrom": [[11.944, 0.0, 0.0], [0.0, 11.944, 0.0], [0.0, 0.0, 11.944]], "sites_fractional": [["Si", 0.758, 0.1698, 0.6371], ["O", 0.4722, 0.0407, 0.9464], ["O", 0.6923, 0.068, 0.3459], ["O", 0.4276, 0.2974, 0.6114], ["O", 0.3857, 0.8842, 0.6989], ["Si", 0.8571, 0.9606, 0.7473], ["Ba", 0.7155, 0.8867, 0.5087], ["O", 0.8234, 0.6389, 0.4193], ["O", 0.2242, 0.1283, 0.7869], ["O", 0.9124, 0.018, 0.3945], ["O", 0.0586, 0.22, 0.7356], ["Si", 0.1738, 0.324, 0.2468], ["Si", 0.4512, 0.1683, 0.9342], ["O", 0.8318, 0.7328, 0.0104], ["O", 0.6196, 0.3266, 0.1983], ["O", 0.1778, 0.3256, 0.9055], ["Si", 0.6225, 0.0218, 0.2381], ["Si", 0.1725, 0.7046, 0.1082], ["O", 0.7027, 0.6729, 0.8318], ["Si", 0.1241, 0.6675, 0.5728], ["O", 0.9308, 0.4617, 0.3437], ["O", 0.5996, 0.7862, 0.6688], ["Si", 0.0332, 0.9793, 0.3494], ["Si", 0.2536, 0.5118, 0.4114], ["O", 0.3529, 0.4479, 0.9957], ["Si", 0.9155, 0.6478, 0.0766], ["O", 0.2027, 0.3526, 0.119], ["O", 0.7167, 0.4973, 0.2916], ["O", 0.8339, 0.2818, 0.6601], ["O", 0.922, 0.6677, 0.8255], ["O", 0.0281, 0.4182, 0.6454], ["Si", 0.271, 0.3384, 0.0041], ["Si", 0.8639, 0.6136, 0.5479], ["O", 0.2218, 0.216, 0.5779], ["O", 0.9906, 0.6494, 0.5636], ["O", 0.0572, 0.1547, 0.9496], ["Si", 0.2944, 0.3293, 0.6005], ["Si", 0.8153, 0.7403, 0.8747], ["O", 0.8771, 0.9059, 0.6308], ["Si", 0.6056, 0.2219, 0.1123], ["O", 0.7146, 0.9808, 0.1473], ["O", 0.4552, 0.0767, 0.6151], ["O", 0.4104, 0.6183, 0.1468], ["Si", 0.494, 0.1913, 0.6729], ["Ba", 0.5907, 0.4655, 0.8879], ["O", 0.2743, 0.9638, 0.5262], ["O", 0.539, 0.256, 0.0002], ["Ba", 0.6018, 0.4324, 0.5055], ["Si", 0.4273, 0.9064, 0.3456], ["Si", 0.8023, 0.0827, 0.1165], ["Si", 0.8393, 0.557, 0.3118], ["O", 0.8, 0.8689, 0.8366], ["Si", 0.1311, 0.4721, 0.7188], ["O", 0.3804, 0.785, 0.306], ["O", 0.871, 0.6265, 0.2016], ["Si", 0.8213, 0.1217, 0.372], ["Si", 0.396, 0.9523, 0.5891], ["Si", 0.8951, 0.4008, 0.67], ["O", 0.9661, 0.0041, 0.8176], ["Si", 0.1314, 0.9412, 0.1234], ["O", 0.9295, 0.5354, 0.9997], ["O", 0.3363, 0.2209, 0.9894], ["O", 0.2057, 0.0507, 0.1533], ["O", 0.8358, 0.4812, 0.5744], ["O", 0.781, 0.6853, 0.6235], ["O", 0.8606, 0.1252, 0.2294], ["O", 0.4675, 0.9072, 0.4766], ["O", 0.1738, 0.59, 0.6706], ["O", 0.191, 0.4353, 0.321], ["O", 0.1541, 0.7943, 0.6071], ["O", 0.4536, 0.6297, 0.93], ["O", 0.2608, 0.2244, 0.2836], ["O", 0.1294, 0.0756, 0.3564], ["O", 0.0992, 0.0261, 0.6191], ["O", 0.3662, 0.5704, 0.3593], ["Si", 0.2405, 0.0899, 0.2792], ["O", 0.213, 0.834, 0.1132], ["O", 0.2397, 0.6389, 0.0108], ["Si", 0.9925, 0.0356, 0.9448], ["O", 0.7796, 0.1207, 0.5152], ["O", 0.8406, 0.3595, 0.1802], ["O", 0.8819, 0.0408, 0.0189], ["O", 0.2138, 0.6567, 0.2291], ["O", 0.8702, 0.4526, 0.7952], ["O", 0.7265, 0.1833, 0.0656], ["O", 0.0398, 0.6998, 0.0904], ["O", 0.0432, 0.2901, 0.2586], ["O", 0.2396, 0.3901, 0.709], ["O", 0.5477, 0.1224, 0.1852], ["O", 0.3461, 0.0118, 0.3156], ["O", 0.2997, 0.4236, 0.5039], ["Si", 0.7168, 0.4205, 0.1724], ["Si", 0.3472, 0.6622, 0.2589], ["O", 0.4693, 0.2133, 0.8035], ["O", 0.0375, 0.9274, 0.223], ["O", 0.0778, 0.5046, 0.8389], ["O", 0.1781, 0.6131, 0.4597], ["Si", 0.3663, 0.5856, 0.018], ["O", 0.8566, 0.2575, 0.3827], ["Si", 0.9504, 0.5398, 0.8663], ["Si", 0.1325, 0.2101, 0.8534], ["Si", 0.1508, 0.1403, 0.6686], ["Ba", 0.4951, 0.8455, 0.8641], ["O", 0.6265, 0.2197, 0.6444], ["O", 0.0778, 0.8879, 0.4392], ["O", 0.6072, 0.553, 0.6703], ["O", 0.6956, 0.4856, 0.0613], ["Si", 0.9188, 0.3345, 0.2886], ["O", 0.0745, 0.9456, 0.0019], ["O", 0.7727, 0.0729, 0.7319], ["Si", 0.1496, 0.9179, 0.5506], ["Si", 0.6625, 0.6739, 0.6954], ["O", 0.545, 0.9194, 0.2777]]}, "structure_after_r2scan": {"lattice_angstrom": [[11.91, -0.017, 0.18], [-0.017, 11.694, -0.431], [0.18, -0.431, 12.021]], "sites_fractional": [["Si", 0.7622, 0.1684, 0.6383], ["O", 0.4701, 0.0341, 0.9329], ["O", 0.6885, 0.0608, 0.3423], ["O", 0.4335, 0.3011, 0.6234], ["O", 0.3797, 0.8721, 0.6806], ["Si", 0.8637, 0.96, 0.7446], ["Ba", 0.7105, 0.8758, 0.5141], ["O", 0.8208, 0.6466, 0.4261], ["O", 0.2226, 0.1355, 0.7759], ["O", 0.9129, 0.0184, 0.3876], ["O", 0.0597, 0.2388, 0.7445], ["Si", 0.1708, 0.3267, 0.2537], ["Si", 0.4487, 0.1648, 0.9369], ["O", 0.8281, 0.748, 0.0175], ["O", 0.6188, 0.3171, 0.2098], ["O", 0.1837, 0.3336, 0.915], ["Si", 0.6215, 0.0093, 0.2335], ["Si", 0.1675, 0.6928, 0.1046], ["O", 0.7024, 0.6773, 0.8397], ["Si", 0.1254, 0.6803, 0.5826], ["O", 0.9268, 0.4682, 0.3354], ["O", 0.5997, 0.7731, 0.6734], ["Si", 0.0361, 0.9786, 0.3436], ["Si", 0.2643, 0.512, 0.4198], ["O", 0.3672, 0.4369, 0.0016], ["Si", 0.9043, 0.6566, 0.0791], ["O", 0.207, 0.3637, 0.1314], ["O", 0.7136, 0.5003, 0.2947], ["O", 0.8412, 0.2824, 0.6504], ["O", 0.9245, 0.6755, 0.8334], ["O", 0.0355, 0.4262, 0.6415], ["Si", 0.2737, 0.3372, 0.0138], ["Si", 0.8697, 0.615, 0.5469], ["O", 0.2236, 0.2312, 0.5777], ["O", 0.9975, 0.6504, 0.5518], ["O", 0.0625, 0.1564, 0.9499], ["Si", 0.3044, 0.342, 0.6037], ["Si", 0.8139, 0.75, 0.8815], ["O", 0.88, 0.9008, 0.6249], ["Si", 0.6025, 0.2102, 0.1172], ["O", 0.7163, 0.9661, 0.1404], ["O", 0.4554, 0.0763, 0.6243], ["O", 0.4066, 0.6258, 0.1398], ["Si", 0.4952, 0.1953, 0.6833], ["Ba", 0.5963, 0.4534, 0.8869], ["O", 0.2707, 0.9752, 0.5289], ["O", 0.535, 0.2481, 0.0126], ["Ba", 0.6277, 0.405, 0.5016], ["Si", 0.424, 0.907, 0.342], ["Si", 0.8024, 0.0714, 0.1123], ["Si", 0.8351, 0.5647, 0.311], ["O", 0.8039, 0.8757, 0.8362], ["Si", 0.1305, 0.487, 0.7233], ["O", 0.3639, 0.7861, 0.3099], ["O", 0.8604, 0.6388, 0.2053], ["Si", 0.8172, 0.1178, 0.368], ["Si", 0.3915, 0.9533, 0.5856], ["Si", 0.9012, 0.4053, 0.6618], ["O", 0.9766, 0.0004, 0.8119], ["Si", 0.1373, 0.9357, 0.1148], ["O", 0.9077, 0.5388, 0.9974], ["O", 0.3293, 0.2114, 0.9948], ["O", 0.2155, 0.0445, 0.1509], ["O", 0.8467, 0.4783, 0.5642], ["O", 0.791, 0.6827, 0.6374], ["O", 0.8576, 0.1184, 0.2265], ["O", 0.4667, 0.9128, 0.4699], ["O", 0.159, 0.6146, 0.6897], ["O", 0.1802, 0.4335, 0.3454], ["O", 0.1414, 0.815, 0.6114], ["O", 0.4511, 0.6199, 0.9218], ["O", 0.2615, 0.2288, 0.282], ["O", 0.1299, 0.0797, 0.3531], ["O", 0.0867, 0.0477, 0.6056], ["O", 0.3635, 0.5639, 0.3428], ["Si", 0.2439, 0.0914, 0.2775], ["O", 0.2151, 0.8228, 0.1015], ["O", 0.235, 0.6161, 0.0076], ["Si", 0.0023, 0.0319, 0.9406], ["O", 0.7729, 0.1183, 0.5118], ["O", 0.837, 0.3518, 0.178], ["O", 0.8897, 0.0325, 0.0154], ["O", 0.2035, 0.652, 0.2253], ["O", 0.8657, 0.4598, 0.7871], ["O", 0.7234, 0.1685, 0.0649], ["O", 0.0345, 0.6955, 0.0887], ["O", 0.04, 0.2868, 0.2555], ["O", 0.2467, 0.4144, 0.7107], ["O", 0.5456, 0.1088, 0.1851], ["O", 0.3486, 0.0177, 0.3173], ["O", 0.3217, 0.4275, 0.5042], ["Si", 0.7123, 0.4135, 0.1762], ["Si", 0.337, 0.6594, 0.2547], ["O", 0.4689, 0.2218, 0.8144], ["O", 0.0419, 0.9239, 0.2147], ["O", 0.0717, 0.5044, 0.8457], ["O", 0.2028, 0.6228, 0.4804], ["Si", 0.3675, 0.5786, 0.014], ["O", 0.8466, 0.261, 0.3806], ["Si", 0.9434, 0.5446, 0.8676], ["Si", 0.1337, 0.218, 0.8561], ["Si", 0.1486, 0.1576, 0.6641], ["Ba", 0.4684, 0.8309, 0.8518], ["O", 0.6303, 0.2195, 0.6579], ["O", 0.0818, 0.8899, 0.4297], ["O", 0.6225, 0.5371, 0.6748], ["O", 0.6859, 0.4723, 0.0683], ["Si", 0.9134, 0.3328, 0.2849], ["O", 0.0858, 0.9438, 0.9936], ["O", 0.7837, 0.0774, 0.7312], ["Si", 0.1428, 0.9303, 0.5453], ["Si", 0.6687, 0.665, 0.703], ["O", 0.5406, 0.9067, 0.2677]]}, "run_times": ["r²SCAN and HSE06 on the channel's crystal in our DFT code (8 atoms): 322 s on 16 vCPUs (Intel Xeon).", "melt, quench and vibrations of the glass with PET-MAD, 6 runs (113 atoms): 2,093 to 2,197 s each on 4 vCPUs (AMD EPYC).", "r²SCAN relaxation of the glass in our DFT code, 6 runs (113 atoms): 228 to 357 s each on 16 vCPUs (AMD EPYC, Intel Xeon).", "levels of the glass in our DFT code, once with HSE06 and twice with dielectric-dependent PBE0, 6 runs (113 atoms): 229 to 503 s each on 16 vCPUs (AMD EPYC, Intel Xeon).", "melt and quench of the insulator on the channel with PET-MAD, 10 runs (254 atoms): 744 to 1,403 s each on 16 vCPUs (AMD EPYC, Intel Xeon).", "r²SCAN relaxation of the stack in our DFT code, 10 runs (254 atoms): 277 to 635 s each on 16 vCPUs (AMD EPYC, Intel Xeon)."]}